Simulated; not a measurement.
{"formula": "Sr2PtGa3", "space_group": "P-6m2", "property": "surface energy and work function", "of": {"face": "(1 0 -1 2)", "terminations": ["PtGa, with Sr at 0.44 Å beneath it as cut", "2 Ga, with Sr at 0.44 Å beneath it as cut"]}, "method": {"name": "r²SCAN on a slab", "program": "dft", "known_error": "In our r²SCAN tests, work functions were 0.2 eV too low on average and up to 0.7 (37 faces of 16 crystals), and five elements' mean surface energies within 21% of measurement; compounds' are untested."}, "notes": ["The surface stress is rough: in our test on one face of a metal, it went from 0.8 to 1.9 N/m with the mesh and the thickness.", "The cut breaks 17.5 Sr–Ga (3.37 to 3.46 Å), 5.8 Sr–Pt (3.37 Å), 1.9 Ga–Ga (2.49 Å) and 1.9 Pt–Ga (2.49 Å) bonds per nm², for the two new faces together.", "The slab's two sides differ, so its energy and stress are their means, and any pair of numbers is in the order of the terminations.", "The slab is bare and stoichiometric. A learned potential (PET-OMat) chose its cut and starting positions, from which r²SCAN relaxed it, with its middle held. A reconstruction may have been missed, and no other thickness was tried.", "The values leave out spin–orbit coupling."], "structure": {"cell": {"a": 4.308, "c": 9.36}, "sites": [["Sr", "2g", 0, 0, 0.2426], ["Pt", "1c", "1/3", "2/3", 0], ["Ga", "1d", "1/3", "2/3", 0.5], ["Ga", "1e", "2/3", "1/3", 0], ["Ga", "1f", "2/3", "1/3", 0.5]], "relaxed_in": "r²SCAN", "starting_structure": "a calculated one, made by putting other elements into a structure from the Materials Project or the Crystallography Open Database and relaxing it with the learned potential PET-OMat", "slab": {"atoms": 30, "thickness_A": 14.6, "surface_cell": {"a": 4.31, "b": 11.97, "gamma": 90.0}}}, "values": {"mean_surface_energy_J_per_m2": 0.78, "work_function_eV": [3.33, 3.36], "mean_tensile_surface_stress_averaged_over_directions_N_per_m": 0.3, "outer_atoms_move_out_from_slab_middle_A": [{"Pt": -0.34, "Ga": -0.23}, {"Ga": {"least": -0.24, "greatest": -0.07}}]}, "ground_state": {"method": "r²SCAN", "program": "dft", "energy_above_hull_meV_per_atom": 21, "magnetic_order": "none"}, "run_times": {"this_property": ["The learned potential PET-OMat, first guess at the structure, which DFT may not use (6 atoms): 8 s on 4 vCPUs (AMD EPYC).", "The learned potential PET-OMat, screening and relaxations of candidate slabs, 3 runs (at most 112 atoms): from 61 s (1 face) to 3.1 min (13 faces) on 16 vCPUs, summing to 5.2 min.", "r²SCAN relaxation in a fixed cell, 4 runs (cell with vacuum): from 30 s (12 atoms, 81 k-points, 4 steps) to 1.7 min (30 atoms, 36 k-points, 4 steps) on 16 vCPUs (Intel Xeon), summing to 4.9 min.", "r²SCAN single point, 4 runs: from 22 s (6 atoms, 1,183 k-points) to 3.4 min (6 atoms, 1,495 k-points) on 4 vCPUs (Intel Xeon), summing to 6.1 min.", "r²SCAN single point, 3 runs (cell with vacuum): from 87 s (24 atoms, 78 k-points) to 2.1 min (30 atoms, 65 k-points) on 16 vCPUs (Intel Xeon), summing to 5.3 min.", "Together these used 4.5 vCPU-hours.", "These runs were for 4 cuts of its faces together."]}}